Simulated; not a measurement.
{"formula": "Sb2Te3", "space_group": "R-3m", "property": "a dopant's or impurity's charge states, levels and formation energy", "of": {"defect": "P on Te's site", "site": ["Te", "6c", 0, 0, 0.2145]}, "series": ["Guests on Te's site in Sb2Te3 (R-3m)", "P on Te's site in different crystals"], "results": {"r²SCAN+rVV10": {"method": {"name": "r²SCAN+rVV10 supercell at one k-point, searched from several starting structures in PBEsol, corrected for its size, and set against HSE06's band edges, with the energies of the states that are stable or nearly so from a larger supercell of 95 atoms at four k-points", "program": "VASP 6.6.1 for the supercells and the alignment of the band edges, and our DFT code for the host's permittivities, gap in HSE06 and competing phases, with our own scripts for the search, the relaxations and the size correction", "known_error": "As it's run here, 23 levels of single acceptors were 0.20 eV from measured ones on average, or 48% of their mean depth, and mostly too deep. It gave no value for 1 more, which may be the harder ones. For impurities of all sorts it missed our pass mark in Ge, since it lacked over a fifth of the levels and it often mistook the change from one guest to another: 29 levels were 24% of the gap off on average, and mostly too high. The tests of the method as it's run here weren't blind: the calculation, and our rules for which values count, were refined after results on those cases had been seen, though nothing was fitted to them. With earlier builds and no larger supercell, a blind test missed our pass mark on 15 acceptors, whose depths were 0.20 eV from measured ones on average (75% of the mean depth), and mostly too large. Formation energies were checked only for 8 interstitial 3d metals in Si, and were 0.43 eV (16%) from measured ones on average, and mostly too low.", "formation_energies": "They are VASP's, all lowered by 0.01 eV, which is our DFT code's difference from it on single points at a charge of −1, each with its own elements. That is because VASP's PAW files here are lighter."}, "values": {"host_band_gap_in_HSE06_eV": 0.43, "stable_charges": [0, -1], "transition_levels": [{"charges": "0/-1", "rests_on": "a hydrogen-like model with r²SCAN's band mass", "above_valence_band_eV": 0.0, "below_conduction_band_eV": 0.43, "kind": "shallow acceptor"}], "formation_energy_with_fermi_level_at_valence_band_top_eV": {"0": 0.62, "-1": 0.62}, "formation_energy_with_fermi_level_in_mid_gap_eV": 0.41, "growth_for_these_energies": {"favours_the_defect": "most", "chemical_potentials_from_elements_at_0_K_eV": {"P": 0.0, "Te": -0.22}, "in_equilibrium_with": ["elemental P", "elemental Sb"]}}, "bader_charges": {"method": "Bader's partition of r²SCAN+rVV10's density in our DFT code, on VASP's structures and spins, in units of e. They are usually much smaller than formal charges.", "by_the_cell's_charge": {"−1": {"guest": -0.64, "atom_that_it_replaces": -0.35, "nearest_neighbours": [{"element": "Sb", "count": 3, "mean_charge": 0.6, "in_the_perfect_crystal": 0.59}]}}}, "second_code": {"method": "Our DFT code repeated the stable states in r²SCAN+rVV10 as single points on VASP's structures and spins, with its own PAW files and its own energies of the elements. It then searched each for a lower electronic state, with the spin free and the atoms held. The structures, the band edges, any change in a larger supercell and any hydrogen-like estimate are taken from the first calculation, so those aren't checked.", "formation_energy_from_the_elements_in_mid_gap": {"VASP_eV": 0.63, "dft_eV": 0.63, "difference_as_percent": -0.9}, "search_by_charge": {"−1": "It found no state more than 0.05 eV lower."}}}, "HSE06": {"method": {"name": "HSE06 supercell at one k-point, with the atoms relaxed from where r²SCAN+rVV10 left them after a search in PBEsol, and corrected for its size, with r²SCAN+rVV10's changes of energy in a larger supercell of 95 atoms at four k-points", "program": "Our DFT code, after the semilocal runs in VASP 6.6.1, with our own scripts for the search, the relaxations and the size correction", "known_error": "As it's run here, 22 levels of single acceptors were 0.12 eV from measured ones on average, or 29% of their mean depth. It gave no value for 2 more, which may be the harder ones. For impurities of all sorts it missed our pass mark in Ge, since it lacked over a fifth of the levels and it often mistook the change from one guest to another: 30 levels were 24% of the gap off on average, and mostly too high. The tests of the method as it's run here weren't blind: the calculation, and our rules for which values count, were refined after results on those cases had been seen, though nothing was fitted to them."}, "values": {"host_band_gap_eV": 0.47, "stable_charges": [0, -1], "transition_levels": [{"charges": "0/-1", "rests_on": "a hydrogen-like model with r²SCAN's band mass", "above_valence_band_eV": 0.0, "below_conduction_band_eV": 0.47, "kind": "shallow acceptor"}]}}, "DD-RSH-CAM": {"method": {"name": "DD-RSH-CAM supercell at one k-point, with the atoms relaxed from where r²SCAN+rVV10 left them after a search in PBEsol, and corrected for its size, with r²SCAN+rVV10's changes of energy in a larger supercell of 95 atoms at four k-points", "program": "Our DFT code, after the semilocal runs in VASP 6.6.1, with our own scripts for the search, the relaxations and the size correction", "known_error": "As it's run here, 20 levels of single acceptors were 0.53 eV from measured ones on average, or 122% of their mean depth, and mostly too deep. We count that as a miss. It gave no value for 4 more, which may be the harder ones. For impurities of all sorts it missed our pass mark in Ge, since it lacked over a fifth of the levels and it often mistook the change from one guest to another: 30 levels were 23% of the gap off on average, and mostly too high. The tests of the method as it's run here weren't blind: the calculation, and our rules for which values count, were refined after results on those cases had been seen, though nothing was fitted to them."}, "values": {"host_band_gap_eV": 0.28, "stable_charges": [0, -1], "transition_levels": [{"charges": "0/-1", "rests_on": "a hydrogen-like model with r²SCAN's band mass", "above_valence_band_eV": 0.0, "below_conduction_band_eV": 0.28, "kind": "shallow acceptor"}]}}}, "agreement": "The functionals r²SCAN+rVV10, HSE06 and DD-RSH-CAM agree that this defect can turn negative (an acceptor level), and that it is stable at a charge of 0 and −1. A level counts here however deep it is, and needn't dope the crystal. The one level that can be compared is (0/−1): r²SCAN+rVV10, HSE06 and DD-RSH-CAM make it shallow by the same hydrogen-like model, and differ by under 1% of the gap. These results aren't independent: the hybrids start from r²SCAN+rVV10's structures and spins, or from each other's, and try no other charge, and r²SCAN+rVV10 takes HSE06's band edges.", "formation_energy_from_the_elements_in_mid_gap": {"about": "The guest comes from its element at 0 K, and any atom that it replaces returns to its own, so no compound limits their chemical potentials. The Fermi level is in the middle of HSE06's gap, and each method has its own lowest charge there. The elements have r²SCAN's structures and magnetic orders in each method, but for weak moments and moves worth under 0.05 eV, and any change that r²SCAN found in a larger supercell is added in each. Unless it's noted otherwise, the r²SCAN and rev-vdW-DF2 values are VASP's, shifted by our DFT code's difference from it on single points in r²SCAN. The HSE06 value comes from the same code and supercells as its levels, with no dispersion forces. The rev-vdW-DF2 value comes from single points in VASP on r²SCAN's structures and spins, at each charge within 0.5 eV of the lowest in r²SCAN. HSE06's and rev-vdW-DF2's formation energies haven't been checked against measurements.", "r²SCAN+rVV10": {"program": "VASP, shifted towards our DFT code", "charge": -1, "energy_eV": 0.63}, "HSE06": {"program": "our DFT code", "charge": -1, "energy_eV": 0.62, "by_charge_with_fermi_level_at_valence_band_top_eV": {"−1": 0.86}}, "rev-vdW-DF2": {"program": "VASP, shifted towards our DFT code", "charge": -1, "energy_eV": 0.53}, "agreement": {"on_the_sign": "they agree", "spread_eV": 0.1, "spread_as_percent_of_the_mean_size": 17}}, "explaining_quantities": {"about": "These are for the first supercell, and the charges that came out stable, except those whose energy is only an estimate. Each functional relaxes from the last one's structure, and stops once it's predicted to gain under 8 meV more (16 in r²SCAN, after its first step), so distances may be a few hundredths of an Å off its own minimum, or still the last one's. One k-point can split bonds that should be equal, by as much as 6% for a soft centre in a narrow gap, and so a splitting of that size doesn't show a real distortion. A guest's move off its site may be false too. Orbitals are Kohn–Sham ones at the supercell's one k-point, which misses the band edges, and count from that functional's own valence-band top with no correction for the cell's charge, so they aren't transition levels. The nearest atoms needn't all be bonded.", "host_band_edges_on_r²SCAN+rVV10's_structure_with_the_mean_potentials_aligned": {"r²SCAN+rVV10": {"valence_band_top_eV": 0.0, "conduction_band_bottom_eV": 0.26}, "HSE06": {"valence_band_top_eV": -0.16, "conduction_band_bottom_eV": 0.27}}, "host_static_permittivity_in_r²SCAN_principal_values": [32.1, 232.4, 232.4], "r²SCAN+rVV10": {"moments_and_shares": "within VASP's atomic spheres", "nearest_atoms_of_the_replaced_atom_Å": {"Sb": [2.98, 3.01, 3.02]}, "by_charge": {"-1": {"no_atom_moved_in_this_functional": true, "nearest_atoms_Å": {"Sb": [2.62, 2.64, 2.64]}, "guest_off_its_site_Å": 0.25, "largest_move_of_a_host_atom_Å": 0.26, "the_cell's_moment_μB": 0, "highest_filled_orbital": {"eV": -0.29, "percent_on_the_guest": 2}, "lowest_empty_orbital": {"eV": 0.35, "percent_on_the_guest": 1}}}}, "HSE06": {"moments_and_shares": "Hirshfeld's and Voronoi's, in our DFT code", "nearest_atoms_of_the_replaced_atom_Å": {"Sb": [2.97, 3.0, 3.0]}, "by_charge": {"-1": {"nearest_atoms_Å": {"Sb": [2.61, 2.63, 2.63]}, "guest_off_its_site_Å": 0.22, "largest_move_of_a_host_atom_Å": 0.28, "the_cell's_moment_μB": 0, "highest_filled_orbital": {"eV": -0.28, "percent_on_the_guest": 2}, "lowest_empty_orbital": {"eV": 0.61, "percent_on_the_guest": 1}}}}, "DD-RSH-CAM": {"moments_and_shares": "Hirshfeld's and Voronoi's, in our DFT code", "nearest_atoms_of_the_replaced_atom_Å": {"Sb": [2.97, 3.0, 3.01]}, "by_charge": {"-1": {"nearest_atoms_Å": {"Sb": [2.62, 2.64, 2.64]}, "guest_off_its_site_Å": 0.23, "largest_move_of_a_host_atom_Å": 0.27, "the_cell's_moment_μB": 0, "highest_filled_orbital": {"eV": -0.29, "percent_on_the_guest": 2}, "lowest_empty_orbital": {"eV": 0.44, "percent_on_the_guest": 2}}}}}, "structure": {"host": {"relaxed_in": "r²SCAN+rVV10", "relaxed_by": "our DFT code", "cell": {"a": 4.286, "c": 30.922}, "sites": [["Sb", "6c", 0, 0, 0.3973], ["Te", "3a", 0, 0, 0], ["Te", "6c", 0, 0, 0.2145]], "starting_structure": "a measured one from the Crystallography Open Database"}, "defect_in_r²SCAN+rVV10": {"supercell_vectors_Å": [[10.716, -3.712, 0.0], [-4.286, 2.475, -10.307], [0.0, 14.849, 0.0]], "the_16_nearest_atoms_from_the_guest_by_charge_Å": {"-1": [["Sb", 1.93, -1.12, 1.37], ["Sb", -0.02, 2.25, 1.38], ["Sb", -1.97, -1.15, 1.33], ["Te", 2.11, 1.2, -3.17], ["Te", -2.16, 1.2, -3.18], ["Te", -0.02, -2.51, -3.24], ["Te", -2.12, 3.61, -0.26], ["Te", 2.15, 3.6, -0.28], ["Te", -2.16, 1.21, 3.45], ["Te", 2.14, 1.22, 3.46], ["Te", -4.24, -0.04, -0.27], ["Te", 4.25, -0.04, -0.26], ["Te", -0.01, -2.52, 3.44], ["Te", -2.1, -3.74, -0.28], ["Te", 2.13, -3.73, -0.24], ["Sb", 4.27, 2.44, 1.45]]}}}, "notes": {"on all the methods": ["Charges from +1 to −1 were calculated, in a supercell of 50 atoms whose images lie 11.3 Å apart. There, at one mean-value k-point, away from Γ, VASP relaxed 31 defect structures with PBEsol, and then, with r²SCAN+rVV10, the best at each charge that the defect held. A relaxation stops, often at its first step in the second functional, once it is predicted to gain under 4 meV more in the first or 8 meV in the second (16 after its first step), and that gain is counted. One that runs out of steps may have up to 50 meV left. The size correction (after Kumagai and Oba) uses a static permittivity of 32 to over 200 by axis. Across a direct gap of only 0.29 eV that permittivity may be too large, and so the correction too small. It may also be unconverged. Of the structures in PBEsol, 4 began from random distortions on the reported site, at a charge of −1. Where PBEsol left other forms near the best there, the lowest few were relaxed in r²SCAN+rVV10 too. Last, one in PBEsol began from the best structure of a nearby charge. That stage found no clearly lower state that is counted. Each of two sites of Te had its own search through the charges. The numbers here are for the site Te2, on which the defect costs least in r²SCAN+rVV10, to within 0.05 eV, at a charge of −1.", "The levels on the other site are only for information, and are from r²SCAN+rVV10's energies in the first supercell, counted from HSE06's valence-band top. On Te1 it costs 0.10 eV more in mid-gap, and has (0/−1) shallow, under 0.01 eV from the valence-band top by a hydrogen-like model.", "Only the nearest neighbours are listed, so longer bonds may be left out.", "An element's sites are numbered in the order in which the structure lists them.", "Every value leaves out spin–orbit coupling, which in r²SCAN+rVV10 narrows the host's gap by 0.16 eV (59%).", "The host was relaxed with its symmetry kept. On a coarser k-mesh that both codes took, VASP's gap with the supercell's PAW files differs from our DFT code's in HSE06 by −0.080 eV (−18.4%), and in DD-RSH-CAM by −0.078 eV (−27.9%). The conduction-band bottom is set by our DFT code's gap, so depths below it from VASP's cells would change by as much against VASP's own.", "DD-RSH-CAM's share of exact exchange comes from the electronic permittivity in r²SCAN, and wasn't made self-consistent. Fitted to the screening in the random-phase approximation on r²SCAN's bands, its inverse range is 1.18 Å⁻¹.", "Spin–orbit coupling closes the host's gap in r²SCAN, or nearly does, and may invert its bands, so that gap's change may understate how far the edges move.", "The search can still miss a lower structure. In 91 settled defects of a random sample, twelve further random starting structures at each charge that they held lowered the least energy at some Fermi level by over 0.1 eV in 11, in r²SCAN's first supercell. The median of those falls was 0.4 eV (17% of the gap), and the largest 1.9 eV. Counting unstable charges too, 27 of 424 states fell by over 0.1 eV. This record's values include no such further random structures.", "To scale any error here, 0.1 eV is 23% of this crystal's gap in HSE06. The tests and other runs of ours that the methods' notes cite mostly used earlier builds of the programs."], "on r²SCAN+rVV10": ["Aligned by the mean electrostatic potential, HSE06's valence-band top lies 0.16 eV below r²SCAN+rVV10's, and its conduction-band bottom 0.02 eV above r²SCAN+rVV10's, whose gap is 0.26 eV with the supercell's settings. Unless it is said below, a deep level stays put while those edges move, so its depth changes by that edge's shift.", "With r²SCAN+rVV10, VASP also relaxed the states that are stable or nearly so in a larger supercell, of 95 atoms whose images lie 14.9 Å apart, and corrected them likewise. That changed their energies by +0.01 eV at −1. In that cell they and the perfect crystal were last relaxed with four k-points in place of one, which by itself changed their energies by up to 0.03 eV. The results include those changes, while the structures are the first cell's. Any other charge takes the change of the nearest one that was repeated. Counting from the valence-band top, the first cell alone gave (0/−1) shallow, under 0.01 eV from the valence-band top by a hydrogen-like model.", "The level (0/−1) is shallow: no deeper state of its hole was found by a search that began in PBEsol, and a hydrogen-like model with a calculated band mass of 0.13 free-electron masses binds it by under 0.01 eV.", "At a charge of −1, it has 3 Sb at 2.63 Å, where Te had 3 Sb at 3.00 Å, and lies 0.3 Å off the site.", "With the Fermi level at the valence-band top, the formation energy is 1.80 eV at a charge of +1. By these runs that charge is never stable, and in a larger cell the defect may not keep it.", "The chemical potentials rest on energies at 0 K in r²SCAN+rVV10, by our DFT code, of the elements, the host and any competing phases, each relaxed within its symmetry and searched for lower magnetic states in small cells. Those phases were picked from lists of known and predicted crystals by earlier calculations and learned potentials' estimates, so one may have been missed. Unmeasured cells that seem to be only the host with a little of the guest weren't counted."], "on HSE06": ["Our DFT code then relaxed the perfect cell and four of the defect's structures in HSE06, on the same lattice but without dispersion forces. The perfect cell's atoms moved by up to 0.03 Å, which gained 0.04 eV, and the defect's structures were given the same moves beforehand. The valence-band top and the gap of 0.47 eV are HSE06's by our DFT code for the crystal's own cell, whose atoms were relaxed likewise, but on a k-mesh and with its symmetry kept. That widened the gap by 0.04 eV.", "At each structure's end our DFT code searched for a lower electronic state, with the net spin free. The atoms were held in that search, so it can miss a state that is lower only once they have moved. For the states that count it found none more than 0.03 eV lower.", "With r²SCAN+rVV10, VASP also relaxed the states that are stable or nearly so in a larger supercell, of 95 atoms whose images lie 14.9 Å apart, and corrected them likewise. That changed their energies by +0.01 eV at −1. In that cell they and the perfect crystal were last relaxed with four k-points in place of one, which by itself changed their energies by up to 0.03 eV. HSE06 wasn't run in that cell, and its energies at those charges are given the same changes. Any other charge takes the change of the nearest one that was repeated.", "As the Fermi level rises through the gap, the defect's charge goes from 0 to −1. (0/−1) is shallow: no deeper state of its hole was found, and a hydrogen-like model with a calculated band mass of 0.13 free-electron masses binds it by under 0.01 eV. No positive state was found to be stable in the gap (though the crossing (+1/−1) lies only 0.45 eV inside the valence band).", "Counting from the valence-band top, the study from r²SCAN+rVV10's energies, in HSE06's gap of 0.43 eV on r²SCAN's structure, has (0/−1) shallow, under 0.01 eV from the valence-band top by a hydrogen-like model.", "At a charge of −1, it has 3 Sb at 2.62 Å, where Te had 3 Sb at 2.99 Å.", "The defect's own relaxation in HSE06 gained 0.04 eV at +1, 0.06 eV at 0 and 0.01 eV at −1.", "These further numbers aren't settled. Another state at a charge of 0 isn't counted, since some of the charge is in a band. If it is counted, then by HSE06's own states, at +1, 0 and −1, (0/−1) lies 0.18 eV inside the valence band. The energy of so spread a hole depends on the cell. At its one k-point, the perfect crystal's highest filled level lies 0.29 eV below the valence-band top, and the hole gains up to 0.08 eV by exchange with itself.", "A shallow level's depth isn't the hybrid's own, since the model takes the mass and permittivity that the study in r²SCAN used."], "on DD-RSH-CAM": ["Our DFT code then relaxed the perfect cell and four of the defect's structures in DD-RSH-CAM, on the same lattice but without dispersion forces. The perfect cell's atoms moved by up to 0.01 Å, which gained 0.00 eV, and the defect's structures were given the same moves beforehand. The valence-band top and the gap of 0.28 eV are DD-RSH-CAM's by our DFT code for the crystal's own cell, whose atoms were relaxed likewise, but on a k-mesh and with its symmetry kept. That hardly changed the gap. DD-RSH-CAM's share of exact exchange falls from 100% at short range to 3% at long range, which is the inverse of the crystal's electronic permittivity, and is half way between at 0.4 Å.", "At each structure's end our DFT code searched for a lower electronic state, with the net spin free. The atoms were held in that search, so it can miss a state that is lower only once they have moved. For the states that count it found none more than 0.03 eV lower.", "With r²SCAN+rVV10, VASP also relaxed the states that are stable or nearly so in a larger supercell, of 95 atoms whose images lie 14.9 Å apart, and corrected them likewise. That changed their energies by +0.01 eV at −1. In that cell they and the perfect crystal were last relaxed with four k-points in place of one, which by itself changed their energies by up to 0.03 eV. DD-RSH-CAM wasn't run in that cell, and its energies at those charges are given the same changes. Any other charge takes the change of the nearest one that was repeated.", "As the Fermi level rises through the gap, the defect's charge goes from 0 to −1. (0/−1) is shallow: no deeper state of its hole was found, and a hydrogen-like model with a calculated band mass of 0.13 free-electron masses binds it by under 0.01 eV. No positive state was found to be stable in the gap.", "Counting from the valence-band top, the study from r²SCAN+rVV10's energies, in HSE06's gap of 0.4 eV, has (0/−1) shallow, under 0.01 eV from the valence-band top by a hydrogen-like model.", "At a charge of −1, it has 3 Sb at 2.63 Å, where Te had 3 Sb at 2.99 Å.", "The defect's own relaxation in DD-RSH-CAM gained 0.02 eV at +1, 0.01 eV at 0 and 0.00 eV at −1.", "These further numbers aren't settled. Another state at a charge of 0 isn't counted, since some of the charge is in a band. If it is counted, then by DD-RSH-CAM's own states, at +1, 0 and −1, (0/−1) lies 0.22 eV inside the valence band. The energy of so spread a hole depends on the cell. At its one k-point, the perfect crystal's highest filled level lies 0.30 eV below the valence-band top, and the hole gains up to 0.05 eV by exchange with itself.", "A shallow level's depth isn't the hybrid's own, since the model takes the mass and permittivity that the study in r²SCAN used."]}, "run_times": ["HSE06 single point, with a search for lower states, in our DFT code (50 atoms): 193 s on 8 vCPUs (AMD EPYC).", "HSE06 relaxation, with a search for lower states, in our DFT code, 5 runs (50 atoms): 161 to 1,069 s each on 8 vCPUs (AMD EPYC, Intel Xeon).", "HSE06 band edges of the host in our DFT code (5 atoms): 8 s on 16 vCPUs (AMD EPYC).", "HSE06 relaxation of the host's own cell in our DFT code (5 atoms): 22 s on 8 vCPUs (Intel Xeon).", "HSE06 band edges of the host in our DFT code (5 atoms): 18 s on 8 vCPUs (Intel Xeon).", "DD-RSH-CAM single point, with a search for lower states, in our DFT code (50 atoms): 222 s on 8 vCPUs (AMD EPYC).", "DD-RSH-CAM relaxation, with a search for lower states, in our DFT code, 5 runs (50 atoms): 157 to 1,142 s each on 8 vCPUs (AMD EPYC, Intel Xeon).", "DD-RSH-CAM band edges of the host in our DFT code (5 atoms): 7 s on 16 vCPUs (AMD EPYC).", "DD-RSH-CAM relaxation of the host's own cell in our DFT code (5 atoms): 43 s on 8 vCPUs (Intel Xeon).", "DD-RSH-CAM band edges of the host in our DFT code (5 atoms): 16 s on 8 vCPUs (AMD EPYC).", "HSE06 single point of a reference in our DFT code, 2 runs (3 to 4 atoms): 9 to 22 s each on 8 vCPUs (AMD EPYC).", "r²SCAN+rVV10 single point, with a search for lower states, in our DFT code, 2 runs (50 atoms): 55 to 78 s each on 8 vCPUs (Intel Xeon).", "r²SCAN+rVV10 single point of a reference in our DFT code, 2 runs (3 to 4 atoms): 4 to 11 s each on 8 vCPUs (Intel Xeon)."]}